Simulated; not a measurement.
{"series": "The residual resistivity of Al3Sc (L12) with Rh on sites of Al", "what_changes": "their number", "about": "These values are gathered from the members' own records, and the series may have further members that aren't given here. A pair of members is compared in the methods that have both. The methods disagree on it if two put it in opposite orders, each by more than any stated margin, and it's otherwise too close to tell if one is within that margin. Signs are counted likewise. A percentage is null where the mean size is within the margin. Agreement between methods doesn't show that they're right.", "quantities": [{"quantity": "the residual resistivity, in µΩ·cm", "methods_and_checks": ["The Kubo–Greenwood formula on plane-wave DFT in VASP, with our own extrapolation from an added scattering rate η to none, in three random supercells of about 200 sites, with their atoms at rest after relaxations by a learned potential and then PBEsol. The cells' scatter leaves a value unsure by several per cent or more, in all the methods alike, so close members' order is unsure. We didn't calculate whether a crystal would hold so much disorder. We compared about 680 of our results with about 3 defects for each 100 sites, in PBEsol, with the dilute limit by another method and program, which they needn't match exactly. In hosts with ample carriers, about 530 defects with no spin gave a median of 0.99 times that limit, with four fifths between 0.78 and 1.22 times, and all between 0.3 and 2.5. Another 70 weak scatterers, whose limit is under 5 µΩ·cm, gave 0.8 to 2.3 times, and 34 that were run with spin 0.2 to 1.9. In semimetals and other hosts with few carriers, 46 gave 0.1 to 3.3 times. That leaves out the cases that we call unresolved and ten whose guests lay in another place, and no larger amount was compared. The functionals share these errors, so their spread is no bound on them. This method narrowly passed its lab check on crystals. r²SCAN (or PBEsol, for three with moments) was off by a factor of 1.32 on average, where our limit for passing is 1.35, against the measured residual resistivities of 21 crystals with 2 to 26% of vacancies or solutes. It gave 0.6 to 1.3 times the measured value, but 3.5 times for one nitride whose perfect crystal is unstable. It put in the right order all ten pairs that differ only in amount, and whose measured values differ by over 20%. None had interstitials or exchanged atoms, and none was of NiAl, TiN, Ru, Mo, Rh or Ir."], "members": [{"member": "2.9 for each 100 of all its sites, which is 4% of its Al sites", "r²SCAN": 47.2, "PBEsol": 46.9, "LDA": 47.0}, {"member": "12.0 for each 100 of all its sites, which is 16% of its Al sites", "r²SCAN": 118.0, "PBEsol": 116.0, "LDA": 116.0}], "agreement": {"margin": 2.0, "all methods": {"on_each_member's_sign": {"agree": 2, "disagree": 0}, "on_each_pair's_order": {"agree": 1, "disagree": 0}}, "PBEsol against r²SCAN": {"on_each_member's_sign": {"agree": 2, "disagree": 0}, "on_each_pair's_order": {"agree": 1, "disagree": 0}, "mean_difference": -1.15, "mean_absolute_difference_as_percent_of_the_mean_size": 1.4, "mean_absolute_difference_in_changes_between_members_as_percent_of_their_mean_size": 2.4}, "LDA against r²SCAN": {"on_each_member's_sign": {"agree": 2, "disagree": 0}, "on_each_pair's_order": {"agree": 1, "disagree": 0}, "mean_difference": -1.1, "mean_absolute_difference_as_percent_of_the_mean_size": 1.3, "mean_absolute_difference_in_changes_between_members_as_percent_of_their_mean_size": 2.5}}}]}